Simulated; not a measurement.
{"formula": "FeB", "space_group": "Cmcm", "property": "barrier to an atom's migration", "of": {"atom": "B", "mechanism": "vacancy", "path": "the easiest"}, "method": {"name": "r²SCAN in a supercell, on paths from nudged elastic bands in the learned potential PET-OMat", "program": "The DFT code, with UPET 0.3.1 and ASE 3.30 for the paths", "known_error": "For vacancies in eight pure metals in our tests, plain r²SCAN missed measured barriers by 0.12 eV on average."}, "notes": ["The barrier is the least energy, above the lowest form of one isolated vacancy, at which the hops that were found join into an endless path. The energy to make the vacancy, its binding to other defects, and zero-point motion are left out.", "The supercell has 64 atoms and repeats every 8.2 Å, with the crystal's lattice held. The vacancy is neutral, since the crystal is a metal.", "The potential's own figures and the size corrections come from structures that the learned potential PET-OMat relaxed and DFT didn't. The potential was trained on PBE.", "Each energy has its own size correction, for the strain between the defect and its periodic copies, which the potential finds in a cell of 320 atoms.", "PET-OMat takes no spins as input, and learned mostly from parallel ones.", "The search follows a limited number of forms and hops, and can miss a lower path.", "Fixed settings of the search for hops, unless a run says otherwise: BFGS relaxes the defect's forms to 0.015 eV/Å or for 150 steps, whichever comes first. Each hop is first relaxed halfway along, in up to 5 of the roomiest ways past the atoms in between. Only hops that may bear on a barrier, and a few more, get a band, by one of those ways. Another way gets one only if its middle lies below that band's top, so a lower way can be missed. A band starts with 5 to 9 images between its ends, and has springs of 1 eV/Å² and the improved tangent. FIRE moves it to 0.3 eV/Å or for 25 steps, and then, with its top image climbing and looser limits for the others, to 0.04 eV/Å or for 80 steps. A band that passes a resting place is split there. A top image that hasn't settled is then moved on its own, by BFGS. A hop is given up if its ends relax to other places, if over 0.12 eV/Å is left on its top image, or if an atom jumps over 2.2 Å between images. In a larger cell BFGS relaxes each form and saddle to 0.01 eV/Å or for 110 steps, with a saddle kept from moving along its unstable mode, or along its band if none is found. It counts as lost there if its fastest atom's distance to one of its 4 nearest neighbours changes by over 0.3 Å. Any band still running 120 minutes into the search is stopped, and so is any relaxation at 180 minutes.", "Fixed settings of the denser bands in PET-OMat: up to 12 hops that still have no saddle, and may decide the easiest path or the barrier that was asked for, get such bands from two starts, and keep the lower. Those have 7 to 35 images between their ends, whatever number the run has set, and springs of 5 eV/Å². FIRE moves them whole for up to 250 steps, and only then do their top images climb, by BFGS. They are given up 220 minutes into the search, and in this potential the search's other two limits on time are 180 minutes longer than usual.", "Fixed settings of DFT's correction of a hop: it takes up to 10 quasi-Newton steps, which start from the potential's force constants and move no atom over 0.2 Å. They end once the next is predicted to change the energy by under 0.02 eV, or 0.06 after the last that is allowed, and that change is added. A saddle whose first forces reach 0.15 eV/Å (rms) is also tested by a step off it, if any step is left.", "The remaining notes are on the crystal's structure and ground state.", "r²SCAN can give a metal moments that are too large, or that the real one lacks, and can choose the wrong order."], "values": {"barrier_eV": 0.69, "path_crosses_the_crystal": "along c", "hops_calculated_in_DFT": [{"between": "two B sites", "length_Å": 1.78, "direction": "in the bc plane", "saddle_above_the_lowest_form_eV": 0.69}], "neighbours_of_the_moving_atom": {"at_the_limiting_saddle": "4 Fe at 2.00 Å and 2 B at 2.14 Å", "nearest_other_atom_there": "Fe at 2.76 Å", "nearest_Fe_there_had_they_not_moved": "1.97 Å", "nearest_Fe_when_it_is_on_its_lattice_site": "7 at 2.15 to 2.19 Å"}, "size_correction_in_the_barrier_eV": -0.01, "by_the_learned_potential_alone": {"barrier_eV": 0.62, "energies_along_the_limiting_hop_without_size_correction_eV": [0.0, 0.16, 0.47, 0.63, 0.52, 0.21, 0.01], "limiting_hop_bows_by_Å": 0.0}}, "structure": {"cell": {"a": 2.905, "b": 7.593, "c": 2.922}, "sites": [["Fe", "4c", 0, 0.1457, 0.25], ["B", "4c", 0, 0.4336, 0.25]], "relaxed_in": "r²SCAN", "starting_structure": "a calculated one from the Materials Project"}, "ground_state": {"method": "r²SCAN", "program": "dft", "energy_above_hull_meV_per_atom": 0, "magnetic_order": "ferromagnetic"}, "notes_on_the_results": {"notes": ["For the vacancy, DFT's energy is that of a structure which the potential relaxed and DFT didn't, since DFT's forces on it were already small.", "The supercell's net moment is 63.0 μB with the vacancy at rest, and 62.6 at the saddle. Each was started from one pattern of spins, and other states of the spins or orbitals, which weren't searched, could shift the barrier.", "On the potential's vacancy and saddle, r²SCAN found forces of 0.10 eV/Å (rms). Relaxing the saddle in r²SCAN moved atoms by up to 0.02 Å. That took 1 step for the saddle.", "Of 6 candidate hops, the potential has a finished band for 5. With no correction for the cell's size, it has the limiting hop's top at 0.63 eV. The lowest hops that this calculation left to the potential are one of 2.90 Å along a, with its top at 2.29 eV; one of 3.47 Å, at 2.59 eV; one of 4.06 Å along ⟨110⟩, at 3.07 eV. Those with no finished band include one of 3.40 Å, whose roughly relaxed middle lies at 4.26 eV.", "By the potential alone, on structures that it relaxed and with its size corrections, joining hops into one network in the ac plane takes 1.7 eV more than its own easiest path.", "Joining hops into one network in all three directions takes 3.20 eV, by a calculation that rests partly on structures which only the potential relaxed.", "In the supercell the potential has 0.63 eV for the saddle that limits its own easiest path, and on the same structures, with no atom moved, a second potential, MACE-MPA-0, has 0.59 eV."]}, "run_times": {"this_property": ["The learned potential PET-OMat, relaxations and nudged elastic bands for a vacancy's hops, then single points of the smaller cell in MACE-MPA-0 (63 atoms, at least 5 paths, minima and saddles relaxed again with 319 atoms): 6.0 min on 16 vCPUs (Intel Xeon).", "The learned potential PET-OMat, finite-difference Hessian to precondition DFT's steps, 2 runs (63 atoms): 52 to 53 s each on 4 vCPUs (AMD EPYC).", "r²SCAN single point, 3 runs (63 atoms, 5×5×5 k-mesh, spin-polarised): 67 s to 2.5 min each on 16 vCPUs, summing to 5.6 min.", "Together these used 3.2 vCPU-hours."]}}